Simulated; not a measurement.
{"series": "Ions by the loss of NMe2 from Si(NMe2)2X, in the gas", "what_changes": "the ligand X", "about": "These values are gathered from the members' own records, and the series may have further members that aren't given here. A pair of members is compared in the methods that have both. The methods disagree on it if two put it in opposite orders, each by more than any stated margin, and it's otherwise too close to tell if one is within that margin. Signs are counted likewise. A percentage is null where the mean size is within the margin. Agreement between methods doesn't show that they're right.", "quantities": [{"quantity": "the threshold at 0 K of dissociative attachment, with the electron on what is lost, in eV", "methods_and_checks": ["A threshold is the least energy that an electron has to bring for the parts at rest, with no barrier or resonance calculated, and a negative one means that the step gives out energy. Single points in PySCF, in a triple-zeta basis with diffuse functions (quadruple zeta for CCSD(T)), on ωB97X-D3(BJ) structures, with a shared spin–orbit shift and, unless the value is vertical, zero-point energy. A member may never have been made. Each ion has the lowest form that any start reached. Other isomers weren't searched for, and may lie lower. Thresholds of attachment aren't checked against measurements."], "members": [{"member": "e⁻ + SiH(NMe2)2 → SiH(NMe2) + NMe2⁻ (X = H)", "ωB97M-V": 1.6, "PBE0-D3(BJ)": 1.85, "r²SCAN-D4": 1.84, "B2GP-PLYP-D3(BJ)": 1.77, "CCSD(T)": 1.68}, {"member": "e⁻ + SiMe(NMe2)2 → SiMe(NMe2) + NMe2⁻ (X = Me)", "ωB97M-V": 1.63, "PBE0-D3(BJ)": 1.88, "r²SCAN-D4": 1.86, "B2GP-PLYP-D3(BJ)": 1.8, "CCSD(T)": 1.71}, {"member": "e⁻ + SiEt(NMe2)2 → SiEt(NMe2) + NMe2⁻ (X = Et)", "ωB97M-V": 1.67, "PBE0-D3(BJ)": 1.89, "r²SCAN-D4": 1.88, "B2GP-PLYP-D3(BJ)": 1.82, "CCSD(T)": 1.75}, {"member": "e⁻ + SiF(NMe2)2 → SiF(NMe2) + NMe2⁻ (X = F)", "ωB97M-V": 1.26, "PBE0-D3(BJ)": 1.53, "r²SCAN-D4": 1.53, "B2GP-PLYP-D3(BJ)": 1.45, "CCSD(T)": 1.39}, {"member": "e⁻ + SiCl(NMe2)2 → SiCl(NMe2) + NMe2⁻ (X = Cl)", "ωB97M-V": 1.32, "PBE0-D3(BJ)": 1.58, "r²SCAN-D4": 1.57, "B2GP-PLYP-D3(BJ)": 1.5, "CCSD(T)": 1.43}, {"member": "e⁻ + SiBr(NMe2)2 → SiBr(NMe2) + NMe2⁻ (X = Br)", "ωB97M-V": 1.36, "PBE0-D3(BJ)": 1.6, "r²SCAN-D4": 1.58, "B2GP-PLYP-D3(BJ)": 1.53, "CCSD(T)": 1.46}, {"member": "e⁻ + SiI(NMe2)2 → SiI(NMe2) + NMe2⁻ (X = I)", "ωB97M-V": 1.44, "PBE0-D3(BJ)": 1.66, "r²SCAN-D4": 1.64, "B2GP-PLYP-D3(BJ)": 1.59, "CCSD(T)": 1.52}, {"member": "e⁻ + Si(NH2)(NMe2)2 → Si(NH2)(NMe2) + NMe2⁻ (X = NH2, amido)", "ωB97M-V": 1.25, "PBE0-D3(BJ)": 1.49, "r²SCAN-D4": 1.48, "B2GP-PLYP-D3(BJ)": 1.41, "CCSD(T)": 1.34}, {"member": "e⁻ + Si(NMe2)3 → Si(NMe2)2 + NMe2⁻ (X = NMe2, dimethylamido)", "ωB97M-V": 1.41, "PBE0-D3(BJ)": 1.64, "r²SCAN-D4": 1.63, "B2GP-PLYP-D3(BJ)": 1.56}, {"member": "e⁻ + Si(NMe2)2(NEtMe) → Si(NMe2)(NEtMe) + NMe2⁻ (X = NEtMe, ethylmethylamido)", "ωB97M-V": 1.4, "PBE0-D3(BJ)": 1.62, "r²SCAN-D4": 1.61, "B2GP-PLYP-D3(BJ)": 1.55}, {"member": "e⁻ + Si(NMe2)2(OH) → Si(NMe2)(OH) + NMe2⁻ (X = OH, hydroxo)", "ωB97M-V": 1.24, "PBE0-D3(BJ)": 1.51, "r²SCAN-D4": 1.5, "B2GP-PLYP-D3(BJ)": 1.42, "CCSD(T)": 1.37}, {"member": "e⁻ + Si(NMe2)2(OMe) → Si(NMe2)(OMe) + NMe2⁻ (X = OMe, methoxo)", "ωB97M-V": 1.26, "PBE0-D3(BJ)": 1.51, "r²SCAN-D4": 1.51, "B2GP-PLYP-D3(BJ)": 1.43, "CCSD(T)": 1.38}, {"member": "e⁻ + Si(NMe2)2(OEt) → Si(NMe2)(OEt) + NMe2⁻ (X = OEt, ethoxo)", "ωB97M-V": 1.26, "PBE0-D3(BJ)": 1.51, "r²SCAN-D4": 1.5, "B2GP-PLYP-D3(BJ)": 1.43}, {"member": "e⁻ + Si(NMe2)2(OiPr) → Si(NMe2)(OiPr) + NMe2⁻ (X = OiPr, isopropoxo)", "ωB97M-V": 1.27, "PBE0-D3(BJ)": 1.51, "r²SCAN-D4": 1.51, "B2GP-PLYP-D3(BJ)": 1.43}], "agreement": {"margin": 0.05, "all methods": {"on_each_member's_sign": {"agree": 14, "disagree": 0}, "on_each_pair's_order": {"agree": 62, "disagree": 0, "too_close_to_tell": 29}}, "PBE0-D3(BJ) against ωB97M-V": {"on_each_member's_sign": {"agree": 14, "disagree": 0}, "on_each_pair's_order": {"agree": 64, "disagree": 0, "too_close_to_tell": 27}, "mean_difference": 0.244, "mean_absolute_difference_as_percent_of_the_mean_size": 17.6, "mean_absolute_difference_in_changes_between_members_as_percent_of_their_mean_size": 11.7}, "r²SCAN-D4 against ωB97M-V": {"on_each_member's_sign": {"agree": 14, "disagree": 0}, "on_each_pair's_order": {"agree": 63, "disagree": 0, "too_close_to_tell": 28}, "mean_difference": 0.234, "mean_absolute_difference_as_percent_of_the_mean_size": 16.9, "mean_absolute_difference_in_changes_between_members_as_percent_of_their_mean_size": 14.2}, "B2GP-PLYP-D3(BJ) against ωB97M-V": {"on_each_member's_sign": {"agree": 14, "disagree": 0}, "on_each_pair's_order": {"agree": 64, "disagree": 0, "too_close_to_tell": 27}, "mean_difference": 0.166, "mean_absolute_difference_as_percent_of_the_mean_size": 12.0, "mean_absolute_difference_in_changes_between_members_as_percent_of_their_mean_size": 8.8}, "CCSD(T) against ωB97M-V": {"on_each_member's_sign": {"agree": 10, "disagree": 0}, "on_each_pair's_order": {"agree": 34, "disagree": 0, "too_close_to_tell": 11}, "mean_difference": 0.1, "mean_absolute_difference_as_percent_of_the_mean_size": 7.1, "mean_absolute_difference_in_changes_between_members_as_percent_of_their_mean_size": 12.5}}}, {"quantity": "the threshold at 0 K of dissociative ionisation, in eV", "methods_and_checks": ["A threshold is the least energy that an electron has to bring for the parts at rest, with no barrier or resonance calculated, and a negative one means that the step gives out energy. Single points in PySCF, in a triple-zeta basis with diffuse functions (quadruple zeta for CCSD(T)), on ωB97X-D3(BJ) structures, with a shared spin–orbit shift and, unless the value is vertical, zero-point energy. A member may never have been made. Each ion has the lowest form that any start reached. Other isomers weren't searched for, and may lie lower. The check that follows covers only the members that are marked as within it. On 16 measured thresholds of dissociative ionisation (of halomethanes, three hydrides and three carbonyls), ωB97M-V is off by a mean of 0.25 eV (2.1%), which passes the limit of 3% that was set beforehand, as do its trends."], "members": [{"member": "e⁻ + SiH(NMe2)2 → SiH(NMe2)⁺ + NMe2 + 2 e⁻ (X = H)", "ωB97M-V": 10.17, "PBE0-D3(BJ)": 10.17, "r²SCAN-D4": 10.05, "B2GP-PLYP-D3(BJ)": 10.15, "CCSD(T)": 10.27}, {"member": "e⁻ + SiEt(NMe2)2 → SiEt(NMe2)⁺ + NMe2 + 2 e⁻ (X = Et)", "ωB97M-V": 9.63, "PBE0-D3(BJ)": 9.58, "r²SCAN-D4": 9.48, "B2GP-PLYP-D3(BJ)": 9.62, "CCSD(T)": 9.77}, {"member": "e⁻ + SiF(NMe2)2 → SiF(NMe2)⁺ + NMe2 + 2 e⁻ (X = F)", "ωB97M-V": 10.68, "PBE0-D3(BJ)": 10.68, "r²SCAN-D4": 10.54, "B2GP-PLYP-D3(BJ)": 10.68, "CCSD(T)": 10.8}, {"member": "e⁻ + SiCl(NMe2)2 → SiCl(NMe2)⁺ + NMe2 + 2 e⁻ (X = Cl)", "ωB97M-V": 10.43, "PBE0-D3(BJ)": 10.42, "r²SCAN-D4": 10.28, "B2GP-PLYP-D3(BJ)": 10.43, "CCSD(T)": 10.55}, {"member": "e⁻ + SiBr(NMe2)2 → SiBr(NMe2)⁺ + NMe2 + 2 e⁻ (X = Br)", "ωB97M-V": 10.35, "PBE0-D3(BJ)": 10.31, "r²SCAN-D4": 10.18, "B2GP-PLYP-D3(BJ)": 10.34, "CCSD(T)": 10.45}, {"member": "e⁻ + SiI(NMe2)2 → SiI(NMe2)⁺ + NMe2 + 2 e⁻ (X = I)", "ωB97M-V": 10.2, "PBE0-D3(BJ)": 10.15, "r²SCAN-D4": 10.02, "B2GP-PLYP-D3(BJ)": 10.17, "CCSD(T)": 10.27}, {"member": "e⁻ + Si(NH2)(NMe2)2 → Si(NH2)(NMe2)⁺ + NMe2 + 2 e⁻ (X = NH2, amido)", "ωB97M-V": 9.68, "PBE0-D3(BJ)": 9.65, "r²SCAN-D4": 9.53, "B2GP-PLYP-D3(BJ)": 9.67, "CCSD(T)": 9.8}, {"member": "e⁻ + Si(NMe2)3 → Si(NMe2)2⁺ + NMe2 + 2 e⁻ (X = NMe2, dimethylamido)", "ωB97M-V": 9.44, "PBE0-D3(BJ)": 9.38, "r²SCAN-D4": 9.26, "B2GP-PLYP-D3(BJ)": 9.4}, {"member": "e⁻ + Si(NMe2)2(NEtMe) → Si(NMe2)(NEtMe)⁺ + NMe2 + 2 e⁻ (X = NEtMe, ethylmethylamido)", "ωB97M-V": 9.32, "PBE0-D3(BJ)": 9.24, "r²SCAN-D4": 9.12, "B2GP-PLYP-D3(BJ)": 9.3}, {"member": "e⁻ + Si(NMe2)2(OH) → Si(NMe2)(OH)⁺ + NMe2 + 2 e⁻ (X = OH, hydroxo)", "ωB97M-V": 10.02, "PBE0-D3(BJ)": 10.02, "r²SCAN-D4": 9.89, "B2GP-PLYP-D3(BJ)": 10.03, "CCSD(T)": 10.17}, {"member": "e⁻ + Si(NMe2)2(OMe) → Si(NMe2)(OMe)⁺ + NMe2 + 2 e⁻ (X = OMe, methoxo)", "ωB97M-V": 9.84, "PBE0-D3(BJ)": 9.82, "r²SCAN-D4": 9.7, "B2GP-PLYP-D3(BJ)": 9.82, "CCSD(T)": 9.97}, {"member": "e⁻ + Si(NMe2)2(OEt) → Si(NMe2)(OEt)⁺ + NMe2 + 2 e⁻ (X = OEt, ethoxo)", "ωB97M-V": 9.75, "PBE0-D3(BJ)": 9.71, "r²SCAN-D4": 9.58, "B2GP-PLYP-D3(BJ)": 9.73}, {"member": "e⁻ + Si(NMe2)2(OiPr) → Si(NMe2)(OiPr)⁺ + NMe2 + 2 e⁻ (X = OiPr, isopropoxo)", "ωB97M-V": 9.67, "PBE0-D3(BJ)": 9.62, "r²SCAN-D4": 9.5, "B2GP-PLYP-D3(BJ)": 9.65}], "agreement": {"margin": 0.05, "all methods": {"on_each_member's_sign": {"agree": 13, "disagree": 0}, "on_each_pair's_order": {"agree": 73, "disagree": 0, "too_close_to_tell": 5}}, "PBE0-D3(BJ) against ωB97M-V": {"on_each_member's_sign": {"agree": 13, "disagree": 0}, "on_each_pair's_order": {"agree": 74, "disagree": 0, "too_close_to_tell": 4}, "mean_difference": -0.0331, "mean_absolute_difference_as_percent_of_the_mean_size": 0.3, "mean_absolute_difference_in_changes_between_members_as_percent_of_their_mean_size": 6.2}, "r²SCAN-D4 against ωB97M-V": {"on_each_member's_sign": {"agree": 13, "disagree": 0}, "on_each_pair's_order": {"agree": 73, "disagree": 0, "too_close_to_tell": 5}, "mean_difference": -0.158, "mean_absolute_difference_as_percent_of_the_mean_size": 1.6, "mean_absolute_difference_in_changes_between_members_as_percent_of_their_mean_size": 5.5}, "B2GP-PLYP-D3(BJ) against ωB97M-V": {"on_each_member's_sign": {"agree": 13, "disagree": 0}, "on_each_pair's_order": {"agree": 74, "disagree": 0, "too_close_to_tell": 4}, "mean_difference": -0.0146, "mean_absolute_difference_as_percent_of_the_mean_size": 0.2, "mean_absolute_difference_in_changes_between_members_as_percent_of_their_mean_size": 3.1}, "CCSD(T) against ωB97M-V": {"on_each_member's_sign": {"agree": 9, "disagree": 0}, "on_each_pair's_order": {"agree": 34, "disagree": 0, "too_close_to_tell": 2}, "mean_difference": 0.117, "mean_absolute_difference_as_percent_of_the_mean_size": 1.2, "mean_absolute_difference_in_changes_between_members_as_percent_of_their_mean_size": 6.5}}}, {"quantity": "the threshold at 0 K of dissociative attachment, with the electron on what remains, in eV", "methods_and_checks": ["A threshold is the least energy that an electron has to bring for the parts at rest, with no barrier or resonance calculated, and a negative one means that the step gives out energy. Single points in PySCF, in a triple-zeta basis with diffuse functions (quadruple zeta for CCSD(T)), on ωB97X-D3(BJ) structures, with a shared spin–orbit shift and, unless the value is vertical, zero-point energy. A member may never have been made. Each ion has the lowest form that any start reached. Other isomers weren't searched for, and may lie lower. Thresholds of attachment aren't checked against measurements."], "members": [{"member": "e⁻ + SiH(NMe2)2 → SiH(NMe2)⁻ + NMe2 (X = H)", "ωB97M-V": 2.08, "PBE0-D3(BJ)": 2.06, "r²SCAN-D4": 1.96, "B2GP-PLYP-D3(BJ)": 2.22, "CCSD(T)": 2.13}, {"member": "e⁻ + SiEt(NMe2)2 → SiEt(NMe2)⁻ + NMe2 (X = Et)", "ωB97M-V": 2.31, "PBE0-D3(BJ)": 2.27, "r²SCAN-D4": 2.17, "B2GP-PLYP-D3(BJ)": 2.41, "CCSD(T)": 2.34}, {"member": "e⁻ + SiCl(NMe2)2 → SiCl(NMe2)⁻ + NMe2 (X = Cl)", "ωB97M-V": 1.66, "PBE0-D3(BJ)": 1.65, "r²SCAN-D4": 1.6, "B2GP-PLYP-D3(BJ)": 1.78, "CCSD(T)": 1.75}, {"member": "e⁻ + SiBr(NMe2)2 → SiBr(NMe2)⁻ + NMe2 (X = Br)", "ωB97M-V": 1.49, "PBE0-D3(BJ)": 1.48, "r²SCAN-D4": 1.43, "B2GP-PLYP-D3(BJ)": 1.61, "CCSD(T)": 1.56}, {"member": "e⁻ + SiI(NMe2)2 → SiI(NMe2)⁻ + NMe2 (X = I)", "ωB97M-V": 1.29, "PBE0-D3(BJ)": 1.29, "r²SCAN-D4": 1.22, "B2GP-PLYP-D3(BJ)": 1.42, "CCSD(T)": 1.35}], "agreement": {"margin": 0.05, "all methods": {"on_each_member's_sign": {"agree": 5, "disagree": 0}, "on_each_pair's_order": {"agree": 10, "disagree": 0}}, "PBE0-D3(BJ) against ωB97M-V": {"on_each_member's_sign": {"agree": 5, "disagree": 0}, "on_each_pair's_order": {"agree": 10, "disagree": 0}, "mean_difference": -0.016, "mean_absolute_difference_as_percent_of_the_mean_size": 0.9, "mean_absolute_difference_in_changes_between_members_as_percent_of_their_mean_size": 3.4}, "r²SCAN-D4 against ωB97M-V": {"on_each_member's_sign": {"agree": 5, "disagree": 0}, "on_each_pair's_order": {"agree": 10, "disagree": 0}, "mean_difference": -0.09, "mean_absolute_difference_as_percent_of_the_mean_size": 5.1, "mean_absolute_difference_in_changes_between_members_as_percent_of_their_mean_size": 8.4}, "B2GP-PLYP-D3(BJ) against ωB97M-V": {"on_each_member's_sign": {"agree": 5, "disagree": 0}, "on_each_pair's_order": {"agree": 10, "disagree": 0}, "mean_difference": 0.122, "mean_absolute_difference_as_percent_of_the_mean_size": 6.9, "mean_absolute_difference_in_changes_between_members_as_percent_of_their_mean_size": 3.4}, "CCSD(T) against ωB97M-V": {"on_each_member's_sign": {"agree": 5, "disagree": 0}, "on_each_pair's_order": {"agree": 10, "disagree": 0}, "mean_difference": 0.06, "mean_absolute_difference_as_percent_of_the_mean_size": 3.4, "mean_absolute_difference_in_changes_between_members_as_percent_of_their_mean_size": 5.3}}}]}